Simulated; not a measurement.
{"material": "amorphous SiO₂/largely crystalline HfO₂ with an oxide layer of 75% Yb and 25% Sr", "family": "dipole layers between amorphous silica and largely crystalline hafnia", "design": {"dopant": "Yb", "codopant": "Sr", "share": 25}, "added_cations_1e14_per_cm2": {"Sr": 1.81, "Yb": 5.44}, "method": "Learned potentials made this structure. NEP89 quenched the two films, and PET-MAD relaxed them, and then, with every mass set to 25 u, melted the middle of the stack at 5000 K, held it at 3200 K for 4.5 ps, cooled it to 1400 K in 9 ps and then to 100 K, and relaxed it. r²SCAN in VASP at 420 eV (PAW, Γ point, dipole correction) then relaxed it for up to 12 steps, towards 0.12 eV/Å. Atoms tagged 0 stayed where the potentials put them, and those tagged 2 moved as one body. A threshold shift is the vacuum step of a blank, which is the same stack with a layer of HfO₂, less this stack's. The learned potential is poor for open 4f shells, so it melted Lu in place of Yb, and only the DFT relaxation tells the two apart. There Yb is trivalent, with its 4f electrons held in the core, so their levels are left out of the gap. Our DFT code has no PAW file of Eu, Gd or Yb with 4f in the core, so VASP calculated these cells. The undoped ones are our DFT code's.", "check_against_measurements": "This method missed its check: for six elements, differences between mean shifts were 0.32 V off, where 0.25 was allowed and predicting no change gives 0.44. That supports a large change's direction, and not its size. The other quantities are unchecked. Measured with Sr alone, in other stacks: the most negative of five caps of unknown dose (Kirsch et al., Applied Physics Letters, 2008), whose shifts were 0.25 to 0.6 V in size (Sivasubramani et al., VLSI Symposium 2007). No measured shift was compared for Yb.", "limits": "There is no silicon channel, gate metal or fixed charge, and the layer was put at the interface by hand. The potentials have no explicit long-range electrostatics. PET-MAD's energies favour large dipoles more than r²SCAN's do, so it probably exaggerates differences between layers. The slab's free faces can set its gap. The melt's height is fixed by an assumed volume for each oxide, which the added thickness mostly repeats.", "note": "This is one small glass. Its step scatters from glass to glass by 0.6 to 1.2 V, depending on the layer, so only the mean of many is a prediction. A state's shares are of its weight inside VASP's PAW spheres, and another division would give other shares.", "zero_of_the_shifts": "The blank only adds HfO₂ to HfO₂, which should shift nothing, yet its vacuum step lies 0.26 ± 0.05 V from that of the stack with no layer, for an unknown cause. So the zero of these shifts is unsure by about that much, and those from the blank were mostly more negative than the measured ones.", "threshold_shift_of_all_cells_V": {"mean": -0.468, "standard_error": 0.078, "cells": 127, "mean_from_the_stack_with_no_layer": -0.205}, "r2SCAN": {"vacuum_step_hafnia_less_silica_eV": -1.589, "slab_gap_eV": 2.676, "highest_filled_state_shares": {"Si": 0.0, "O": 0.85, "Hf": 0.04, "Yb": 0.1, "Sr": 0.01}, "lowest_empty_state_shares": {"Si": 0.0, "O": 0.16, "Hf": 0.83, "Yb": 0.0, "Sr": 0.0}, "threshold_shift_V": 0.045, "largest_force_left_eV_per_angstrom": 0.079, "dopants": {"Sr": {"effective_coordination_number": 4.27, "oxygen_bond_angstrom": 2.487, "share_of_its_oxygens_on_Si": 0.33, "share_of_its_oxygens_on_Hf": 0.56}, "Yb": {"effective_coordination_number": 5.37, "oxygen_bond_angstrom": 2.213, "share_of_its_oxygens_on_Si": 0.15, "share_of_its_oxygens_on_Hf": 0.81}}, "Si_O_Si_bridges": 44, "oxygens_on_one_Si": 8, "O_O_bonds": 0}, "structure_from_the_learned_potentials": {"cell_angstrom": [10.5, 10.5, 29.0], "elements": "Si O Si Si Si O O O O Si O O Si O O O O O Si O O Si O O Si Si O Si O Si O O O O Si O O Si O Si O O O Si Si O Si Si Si O Si O O O Si O O O O O O O O Si O O O O O Si O O Hf O Hf O O O O O O Hf O O O Hf Hf O Hf O O Hf Hf Hf O O Hf O Hf O O Hf Hf Hf O Hf O O O Hf O O Hf Hf Hf O O O O O O Hf O O Hf O O O O O O O O O O Hf O O Hf Hf O O O O O O O Yb Yb O Yb Sr O O Yb O O O O Sr Yb O Yb", "tags": "0000100111000100000111001101100111011011100001101100001110011011110010002212121222122121222221112111211221222211221221211221112222211111121111111111111111111111111", "positions_angstrom": [[8.664, 9.329, 6.26], [10.185, 8.838, 6.199], [7.684, 6.596, 6.113], [7.259, 2.282, 8.539], [7.742, 8.779, 11.729], [2.057, 10.131, 6.181], [5.978, 1.662, 7.746], [2.336, 5.998, 11.305], [4.874, 5.27, 10.495], [2.737, 2.339, 9.146], [9.453, 3.037, 5.266], [3.985, 9.291, 7.656], [4.941, 5.082, 6.286], [10.074, 10.148, 9.595], [10.035, 4.465, 7.516], [1.264, 8.725, 8.245], [8.048, 9.364, 7.78], [1.68, 3.224, 8.313], [7.469, 8.053, 8.58], [3.601, 9.717, 12.665], [4.445, 7.387, 11.932], [2.003, 9.841, 12.367], [6.226, 5.941, 5.77], [8.746, 0.332, 5.65], [5.178, 4.327, 9.212], [3.788, 6.441, 10.789], [8.416, 2.32, 7.424], [9.141, 0.624, 10.506], [4.129, 3.12, 9.33], [5.539, 1.998, 6.2], [4.389, 0.881, 5.929], [10.387, 6.041, 12.388], [0.297, 7.57, 10.343], [7.916, 1.386, 9.735], [3.386, 0.126, 6.971], [2.138, 1.989, 10.593], [0.397, 4.978, 9.934], [2.026, 5.938, 6.134], [8.543, 10.199, 11.675], [4.761, 8.99, 11.802], [6.695, 3.679, 9.201], [6.88, 1.986, 5.277], [7.811, 8.13, 5.512], [4.512, 8.522, 8.958], [0.859, 4.606, 8.43], [10.051, 1.781, 11.208], [1.085, 2.092, 11.835], [1.22, 8.806, 6.624], [0.731, 6.149, 11.038], [3.556, 7.313, 9.439], [9.922, 4.499, 5.887], [8.8, 5.603, 5.491], [1.813, 5.718, 7.735], [5.887, 7.891, 8.439], [6.753, 0.366, 15.98], [0.936, 3.4, 12.66], [6.264, 9.209, 12.275], [4.932, 5.23, 7.89], [3.539, 5.602, 5.668], [1.83, 9.578, 10.772], [1.506, 0.83, 12.823], [0.9, 5.006, 5.37], [4.71, 9.48, 10.246], [0.725, 8.998, 9.728], [7.76, 8.175, 10.176], [8.383, 7.772, 12.77], [4.967, 3.49, 5.976], [1.839, 7.519, 5.881], [1.001, 8.967, 13.276], [8.409, 1.913, 5.853], [7.998, 6.759, 7.728], [3.024, 1.074, 8.214], [6.317, 5.235, 22.208], [7.429, 3.485, 21.917], [3.472, 9.987, 19.874], [10.15, 10.482, 21.72], [9.481, 1.827, 18.577], [7.76, 1.736, 23.731], [5.597, 4.975, 15.091], [4.951, 1.732, 23.683], [10.149, 3.478, 21.716], [3.653, 10.482, 23.306], [6.399, 5.377, 20.107], [2.181, 10.481, 21.914], [7.431, 10.487, 21.918], [0.715, 10.331, 15.266], [1.066, 1.732, 22.197], [2.17, 4.714, 15.862], [1.067, 8.732, 22.199], [2.509, 8.733, 23.729], [2.508, 1.735, 23.722], [8.905, 3.482, 23.304], [1.067, 5.231, 22.198], [0.009, 3.449, 19.343], [7.238, 3.833, 17.397], [8.974, 9.407, 19.348], [6.318, 8.736, 22.206], [5.134, 6.026, 17.37], [1.898, 6.996, 19.315], [8.82, 4.569, 19.614], [4.901, 10.485, 21.723], [5.39, 6.863, 19.072], [10.072, 7.546, 13.908], [8.904, 10.484, 23.306], [7.762, 5.233, 23.734], [1.699, 2.999, 16.522], [10.203, 1.733, 23.676], [4.952, 5.234, 23.682], [2.179, 6.982, 21.916], [6.315, 1.735, 22.207], [9.229, 6.736, 15.753], [3.433, 2.202, 16.172], [3.654, 6.981, 23.308], [3.651, 3.482, 23.306], [0.186, 0.095, 19.148], [10.148, 6.981, 21.716], [4.951, 8.732, 23.679], [3.628, 5.717, 19.68], [2.508, 5.232, 23.728], [0.941, 1.765, 20.195], [6.839, 1.696, 20.083], [8.907, 6.982, 23.307], [7.761, 8.738, 23.733], [10.347, 6.994, 18.37], [3.384, 3.844, 19.887], [10.452, 4.084, 17.321], [4.9, 6.982, 21.723], [10.203, 5.23, 23.672], [4.9, 3.482, 21.724], [2.18, 3.484, 21.911], [10.203, 8.727, 23.675], [4.956, 3.372, 18.853], [1.309, 8.876, 20.082], [5.035, 10.478, 18.774], [2.366, 0.3, 18.545], [0.6, 5.98, 16.542], [1.136, 5.166, 20.108], [7.429, 6.986, 21.923], [7.067, 10.31, 19.293], [7.019, 3.58, 19.33], [6.397, 8.593, 20.108], [0.145, 10.012, 17.255], [7.457, 7.094, 18.082], [3.716, 8.142, 19.285], [2.09, 3.281, 18.515], [7.973, 0.999, 15.161], [8.568, 4.165, 15.004], [8.843, 2.579, 16.29], [4.032, 0.25, 16.734], [2.499, 9.785, 15.653], [7.327, 5.592, 16.101], [9.18, 3.924, 12.76], [1.177, 6.864, 14.884], [5.628, 9.78, 15.594], [9.004, 8.557, 17.114], [9.625, 9.144, 15.078], [5.904, 1.625, 16.587], [7.49, 10.16, 17.343], [0.351, 1.806, 15.599], [3.697, 6.723, 15.359], [5.047, 3.606, 16.577], [2.194, 6.834, 17.43], [8.71, 6.753, 19.758]]}, "structure_after_r2SCAN": {"cell_angstrom": [10.5, 10.5, 29.0], "elements": "Si O Si Si Si O O O O Si O O Si O O O O O Si O O Si O O Si Si O Si O Si O O O O Si O O Si O Si O O O Si Si O Si Si Si O Si O O O Si O O O O O O O O Si O O O O O Si O O Hf O Hf O O O O O O Hf O O O Hf Hf O Hf O O Hf Hf Hf O O Hf O Hf O O Hf Hf Hf O Hf O O O Hf O O Hf Hf Hf O O O O O O Hf O O Hf O O O O O O O O O O Hf O O Hf Hf O O O O O O O Yb Yb O Yb Sr O O Yb O O O O Sr Yb O Yb", "tags": "0000100111000100000111001101100111011011100001101100001110011011110010002212121222122121222221112111211221222211221221211221112222211111121111111111111111111111111", "positions_angstrom": [[8.664, 9.329, 6.26], [10.185, 8.838, 6.199], [7.684, 6.596, 6.113], [7.259, 2.282, 8.539], [7.81, 8.751, 11.719], [2.057, 10.131, 6.181], [5.978, 1.662, 7.746], [2.386, 5.918, 11.264], [4.943, 5.301, 10.498], [2.75, 2.348, 9.141], [9.453, 3.037, 5.266], [3.985, 9.291, 7.656], [4.941, 5.082, 6.286], [10.083, 10.142, 9.582], [10.035, 4.465, 7.516], [1.264, 8.725, 8.245], [8.048, 9.364, 7.78], [1.68, 3.224, 8.313], [7.469, 8.053, 8.58], [3.698, 9.839, 12.574], [4.416, 7.42, 11.954], [2.108, 9.906, 12.252], [6.226, 5.941, 5.77], [8.746, 0.332, 5.65], [5.194, 4.338, 9.214], [3.822, 6.44, 10.796], [8.416, 2.32, 7.424], [9.152, 0.624, 10.488], [4.136, 3.14, 9.327], [5.539, 1.998, 6.2], [4.389, 0.881, 5.929], [10.449, 6.028, 12.354], [0.398, 7.6, 10.378], [7.915, 1.382, 9.73], [3.386, 0.126, 6.971], [2.158, 2.029, 10.594], [0.382, 4.995, 9.92], [2.026, 5.938, 6.134], [8.565, 10.191, 11.653], [4.828, 9.01, 11.784], [6.707, 3.685, 9.194], [6.88, 1.986, 5.277], [7.811, 8.13, 5.512], [4.512, 8.522, 8.958], [0.859, 4.606, 8.43], [10.073, 1.783, 11.16], [1.084, 2.125, 11.816], [1.22, 8.806, 6.624], [0.79, 6.145, 11.015], [3.56, 7.323, 9.458], [9.922, 4.499, 5.887], [8.8, 5.603, 5.491], [1.813, 5.718, 7.735], [5.887, 7.891, 8.439], [7.074, 0.375, 15.701], [0.897, 3.427, 12.638], [6.328, 9.143, 12.272], [4.932, 5.23, 7.89], [3.539, 5.602, 5.668], [1.923, 9.675, 10.658], [1.542, 0.852, 12.782], [0.9, 5.006, 5.37], [4.787, 9.48, 10.225], [0.762, 9.028, 9.723], [7.795, 8.148, 10.166], [8.482, 7.745, 12.738], [4.967, 3.49, 5.976], [1.839, 7.519, 5.881], [1.128, 8.96, 13.087], [8.409, 1.913, 5.853], [7.998, 6.759, 7.728], [3.024, 1.074, 8.214], [6.718, 5.22, 21.887], [7.83, 3.47, 21.596], [3.844, 9.954, 19.558], [10.552, 10.467, 21.399], [9.855, 1.809, 18.325], [8.161, 1.721, 23.41], [5.935, 4.917, 14.815], [5.352, 1.717, 23.362], [10.55, 3.463, 21.395], [4.054, 10.467, 22.986], [6.793, 5.379, 19.809], [2.582, 10.466, 21.594], [7.832, 10.472, 21.597], [0.941, 10.344, 15.038], [1.467, 1.717, 21.876], [2.389, 4.719, 15.469], [1.468, 8.717, 21.878], [2.91, 8.718, 23.408], [2.909, 1.72, 23.402], [9.306, 3.467, 22.984], [1.468, 5.216, 21.877], [0.382, 3.427, 19.039], [7.573, 3.842, 17.153], [9.313, 9.443, 19.076], [6.719, 8.721, 21.885], [5.505, 6.053, 17.077], [2.279, 6.967, 19.016], [9.192, 4.521, 19.325], [5.302, 10.47, 21.403], [5.755, 6.861, 18.79], [10.245, 7.559, 13.788], [9.306, 10.469, 22.986], [8.163, 5.218, 23.413], [2.018, 3.012, 16.186], [10.604, 1.718, 23.355], [5.353, 5.218, 23.361], [2.581, 6.967, 21.595], [6.716, 1.72, 21.886], [9.518, 6.729, 15.577], [3.757, 2.234, 15.863], [4.055, 6.966, 22.987], [4.052, 3.467, 22.986], [0.542, 0.09, 18.883], [10.549, 6.966, 21.395], [5.352, 8.717, 23.358], [4.013, 5.698, 19.406], [2.909, 5.217, 23.407], [1.373, 1.769, 19.889], [7.188, 1.68, 19.782], [9.308, 6.967, 22.986], [8.162, 8.723, 23.412], [10.719, 6.969, 18.126], [3.716, 3.834, 19.571], [10.787, 4.063, 17.052], [5.301, 6.968, 21.402], [10.604, 5.215, 23.352], [5.301, 3.467, 21.403], [2.581, 3.469, 21.59], [10.604, 8.712, 23.354], [5.312, 3.383, 18.577], [1.698, 8.858, 19.785], [5.388, 10.443, 18.461], [2.742, 0.28, 18.255], [0.901, 5.965, 16.289], [1.541, 5.126, 19.808], [7.83, 6.971, 21.602], [7.4, 10.307, 18.988], [7.362, 3.57, 19.062], [6.745, 8.591, 19.81], [0.489, 9.976, 17.027], [7.81, 7.085, 17.846], [4.076, 8.116, 18.95], [2.461, 3.303, 18.165], [8.258, 1.061, 14.868], [8.853, 4.208, 14.823], [9.148, 2.6, 16.044], [4.316, 0.266, 16.429], [2.751, 9.87, 15.352], [7.602, 5.627, 15.891], [9.111, 3.988, 12.549], [1.425, 6.969, 14.7], [5.918, 9.832, 15.289], [9.334, 8.555, 16.915], [9.811, 9.184, 14.905], [6.244, 1.615, 16.379], [7.821, 10.143, 17.044], [0.63, 1.79, 15.418], [3.971, 6.633, 15.031], [5.396, 3.559, 16.307], [2.563, 6.712, 17.156], [9.065, 6.673, 19.485]]}, "run_times": ["melt and quench of 2 cells with the learned potential PET-MAD, 64 runs (163 atoms): 2,283 to 5,986 s each on 4 vCPUs (AMD EPYC, Intel Xeon).", "r²SCAN relaxation in VASP, 127 runs (163 atoms): 1,312 to 5,011 s each on 16 vCPUs (AMD EPYC, Intel Xeon).", "HSE06 single point in VASP, 4 runs (163 atoms): 970 to 1,998 s each on 16 vCPUs (AMD EPYC)."]}